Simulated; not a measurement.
{"formula": "C10H8Cl2MnN2", "space_group": "Pban", "property": "relaxed structure and formation energy", "method": {"name": "r²SCAN+rVV10", "program": "dft", "known_error": "On molecular and organic crystals with hydrogen in our tests, none with a Hubbard U, it put 14 formation energies 0.1 eV per atom below their measured enthalpies, and made volumes 5% too small, on average. Its competing phases and elements may have used any of our builds. Put on one zero, their energies agreed within 0.13 meV per atom in nine of ten, but about one magnetic run in fifty ended in another state."}, "notes": ["The hull is built from a list of measured and predicted phases of these elements, in the same method. Most of those were relaxed by a learned potential and then loosely by DFT, which in a few left the potential's cell as it was.", "In our tests the cohesive energies of 22 transition metals missed by 0.4 eV per atom on average, and a compound carries its elements' errors in proportion.", "The formation energy leaves out zero-point energy, which matters with so much hydrogen.", "An organic compound can lie far above the hull and still keep, since its bonds change only over high barriers.", "The groups are judged by their atoms' distances, and leave out bonds to metals.", "A label such as H1 counts that element's sites, in the structure's order.", "The formation energy is relative to N₂ molecules, H₂ molecules, antiferromagnetic δ-Mn (lower in r²SCAN+rVV10 than its usual form), graphite and Cl₂ molecules.", "Our list of phases has no other structure of this formula, so none was compared.", "Its gap is called direct or indirect in the zone of the magnetic cell, which is twice as large as the crystal's primitive cell and folds its bands.", "Without a U, the gap in r²SCAN+rVV10 of a compound with moments on an open d shell can be several times too narrow.", "r²SCAN+rVV10 can choose the wrong magnetic order, or give one to a crystal that really has none."], "structure": {"origin_choice": 2, "cell": {"a": 11.564, "b": 11.894, "c": 3.632}, "sites": [["N", "4g", 0.0557, 0.25, 0], ["H", "8m", 0.0468, 0.0844, 0.1616], ["H", "8m", 0.1671, 0.576, 0.1669], ["Mn", "2a", 0.25, 0.25, 0], ["C", "4g", 0.6864, 0.25, 0], ["C", "8m", 0.0043, 0.6573, 0.0869], ["C", "8m", 0.1238, 0.6533, 0.0887], ["Cl", "4j", 0.25, 0.1013, 0.5]], "relaxed_in": "r²SCAN+rVV10", "before_relaxation": {"source": "a measured one from the Crystallography Open Database", "space_group": "Pban", "origin_choice": 2, "cell": {"a": 11.641, "b": 11.955, "c": 3.678}, "sites": [["N", "4g", 0.0544, 0.25, 0], ["H", "8m", 0.039, 0.096, 0.159], ["H", "8m", 0.1643, 0.5874, 0.162], ["Mn", "2a", 0.25, 0.25, 0], ["C", "4g", 0.6862, 0.25, 0], ["C", "8m", 0.0056, 0.6581, 0.0908], ["C", "8m", 0.1242, 0.6542, 0.0927], ["Cl", "4j", 0.25, 0.1019, 0.5]]}}, "values": {"formation_energy_eV_per_atom": -0.228, "energy_above_hull_meV_per_atom": 186, "cohesive_energy_eV_per_atom": 5.07, "band_gap_eV": 1.31, "gap_is_direct": false, "least_direct_gap_eV": 1.43, "density_g_per_cm3": 1.88, "volume_Å3_per_atom": 10.86, "magnetic_order": "antiferromagnetic", "kind_of_order_is_decided_in_this_method": true, "net_moment_μB_per_formula_unit": 0.0, "covalent_groups_of_non_metals_per_formula_unit": {"C10H8N2": 1}, "dimensions_of_bonding": 2, "is_polar": false, "nearest_neighbours_Å": {"H–C": 1.08, "N–C": 1.34, "C–C": 1.38, "N–Mn": 2.25, "Mn–Cl": 2.53}, "neighbours": {"N": "2 C at 1.34 Å (118° apart) and 1 Mn at 2.25 Å", "H1 and H2": "1 C at 1.08 Å", "Mn": "2 N at 2.25 Å (180° apart) and 4 Cl at 2.53 Å [MnN₂Cl₄ octahedron]", "C1": "3 C (2 at 1.40 and 1 at 1.47 Å)", "C2": "1 H at 1.08 Å, 1 N at 1.34 Å and 1 C at 1.38 Å (N–C–C 123°)", "C3": "1 H at 1.08 Å and 2 C at 1.38 and 1.40 Å (C–C–C 119°)", "Cl": "2 Mn at 2.53 Å (92° apart)"}, "shortest_distances_of_other_pairs_Å": {"Mn–Mn": 3.63}, "lowest_mixture_of_other_formulas": [{"formula": "Mn(NH3)2Cl2", "space_group": "C2/m", "share_of_atoms": 0.478, "formation_energy_eV_per_atom": -0.808, "structure_is_from": "the Materials Project"}, {"formula": "C", "share_of_atoms": 0.413}, {"formula": "CH4", "space_group": "I-43m", "share_of_atoms": 0.109, "formation_energy_eV_per_atom": -0.258, "structure_is_from": "the Materials Project"}], "energy_above_that_mixture_meV_per_atom": 186}, "measured": ["Measured at 150 K: a = 11.641 Å, b = 11.955 Å and c = 3.678 Å (Chippindale et al., Acta Crystallographica C, 2000; COD 2011014). The relaxed volume is 2.4% smaller. In the measured cell, the relaxed fractional coordinates put every atom but H within 0.03 Å of its measured place, and every H within 0.17 Å. A measured place of H is often rough, above all where it was found with X-rays, which hardly see H and put it too near the atom that it is bonded to.", "Measured: volume 11.13 Å³/atom (150 K, diffraction)."], "notes_on_the_results": {"notes": ["DFT reaches this structure both by itself and after a learned potential has taken the relaxation's first steps. No distortion of lower symmetry was looked for, except any that an order of spins or orbitals brings, so the crystal may be unstable against one.", "Through its 2 N and 4 Cl, Mn shares edges with 2 Mn. That count leaves out C.", "The strongest bonds, judged by their lengths, form layers, and the shortest contact between those is H–H at 2.56 Å. Between atoms other than H it is C–Cl at 3.68 Å."]}, "run_times": {"relaxation_and_ground_state": ["The learned potential PET-OMat, first guess at the structure, which DFT may not use (46 atoms): 12 s on 4 vCPUs (Intel Xeon).", "r²SCAN+rVV10 single point, 9 runs (spin-polarised): from 9 s (46 atoms, 24 k-points, light settings) to 15 s (92 atoms, 12 k-points, light settings) on 16 vCPUs (AMD EPYC), summing to 1.9 min.", "r²SCAN+rVV10 relaxation, 6 runs (spin-polarised): from 16 s (46 atoms, 16 k-points, 2 steps) to 1.7 min (46 atoms, 84 k-points, 12 steps) on 16 vCPUs (AMD EPYC), summing to 3.8 min.", "r²SCAN+rVV10 single point with band energies, 3 runs (92 atoms, 54 k-points, spin-polarised): from 49 s (bands at 8 k-points) to 93 s (bands at 48 k-points) on 16 vCPUs (AMD EPYC), summing to 3.8 min.", "Together these used 2.6 vCPU-hours."]}}